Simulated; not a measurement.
{"title": "The residual resistivity of RhAl (CsCl type) with C between the sites, 6.1 for each 100 of all its sites", "composition, at.%": {"Rh": 47.1, "Al": 47.1, "C": 5.8}, "the perfect crystal": "RhAl (CsCl type), Pm-3m (221)", "series": ["The residual resistivity of RhAl (CsCl type) with C between the sites", "The residual resistivity of RhAl (CsCl type) with defects, about 6 for each 100 of all the crystal's sites", "The residual resistivity of conductors with C between the sites, about 6 for each 100 of all the crystal's sites"], "method": "The Kubo–Greenwood formula, summed by our own script on the levels and velocities of plane-wave PAW DFT in VASP 6.6.1, in r²SCAN, PBEsol and LDA, all on structures that PBEsol relaxed at 520 eV on 2×2×2 k-points. Each method has one self-consistent run on each cell, on 8 other inequivalent k-points, at 400 eV, with a Gaussian smearing of 0.1 eV and the PBE PAW datasets C, Al and Rh. The runs have no spin, and no moments were tried. A periodic cell conducts perfectly by itself, so each one's conductivity, as a mean over directions, was summed with an added scattering rate η of 0.1 to 0.5 eV (a Lorentzian's half width), and fitted to 1/(ρ + aη) + cη. The result is the cells' mean ρ, and the extrapolation is our own. The atoms are at rest, so it leaves out phonons, as well as grain boundaries, surfaces, spin–orbit coupling and localisation beyond the cell.", "structures found by": "Three supercells of different shapes each had 106 Rh and 106 Al sites. In each, 13 C atoms were put at random, but at least 2.45 Å apart, on images of one place. That place is the lowest that the learned potential PET-MAD found for a lone one, by relaxing it from 4 holes and points between neighbours. Each cell was shaken and relaxed on PET-MAD, and PBEsol then relaxed its atoms and its cell. The disorder is frozen in, and wasn't annealed. We didn't calculate whether the crystal would hold so much, or would hold it in this form, so a real film may instead have other defects, clusters or a second phase.", "our tests": "We compared about 680 of our results with about 3 defects for each 100 sites, in PBEsol, with the dilute limit by another method and program, which they needn't match exactly. In hosts with ample carriers, about 530 defects with no spin gave a median of 0.99 times that limit, with four fifths between 0.78 and 1.22 times, and all between 0.3 and 2.5. Another 70 weak scatterers, whose limit is under 5 µΩ·cm, gave 0.8 to 2.3 times, and 34 that were run with spin 0.2 to 1.9. In semimetals and other hosts with few carriers, 46 gave 0.1 to 3.3 times. That leaves out the cases that we call unresolved and ten whose guests lay in another place, and no larger amount was compared. The functionals share these errors, so their spread is no bound on them.", "lab check": "This method narrowly passed its lab check on crystals. r²SCAN (or PBEsol, for three with moments) was off by a factor of 1.32 on average, where our limit for passing is 1.35, against the measured residual resistivities of 21 crystals with 2 to 26% of vacancies or solutes. It gave 0.6 to 1.3 times the measured value, but 3.5 times for one nitride whose perfect crystal is unstable. It put in the right order all ten pairs that differ only in amount, and whose measured values differ by over 20%. None had interstitials or exchanged atoms, and none was of NiAl, TiN, Ru, Mo, Rh or Ir.", "doubts": ["Some of these results are doubtful; see the notes after them."], "results": {"r²SCAN": {"the residual resistivity, in µΩ·cm": 86.4, "the same from each cell alone, µΩ·cm": [57.5, 104, 97.6], "the same from η of 0.2 to 0.6 eV, µΩ·cm": 89.9, "the same for the perfect crystal, which should give zero, µΩ·cm": 0.7, "states at the Fermi level, per eV and atom": 0.31, "the perfect crystal's states there": 0.23}, "PBEsol": {"the residual resistivity, in µΩ·cm": 85.3, "the same from each cell alone, µΩ·cm": [60.9, 101, 93.9], "the same from η of 0.2 to 0.6 eV, µΩ·cm": 89.2, "the same for the perfect crystal, which should give zero, µΩ·cm": 0.7, "states at the Fermi level, per eV and atom": 0.33, "the perfect crystal's states there": 0.25}, "LDA": {"the residual resistivity, in µΩ·cm": 84.6, "the same from each cell alone, µΩ·cm": [61.0, 99.9, 92.7], "the same from η of 0.2 to 0.6 eV, µΩ·cm": 88.5, "the same for the perfect crystal, which should give zero, µΩ·cm": 0.7, "states at the Fermi level, per eV and atom": 0.33, "the perfect crystal's states there": 0.25}}, "the methods' range, as % of their mean": 2, "the resistivity over the number of defects for each 100 of all the sites, µΩ·cm": {"r²SCAN": 14, "PBEsol": 14, "LDA": 14}, "the relaxed cells, in PBEsol": {"density, g/cm³": 7.92, "the perfect crystal's density, g/cm³": 8.22, "swelling over the perfect crystal with as many sites, % by volume (unsure by 0.5 points or more)": 5.1, "a guest's mean number of host atoms within 1.25 times its distance from the second nearest": {"Al": 2.5, "Rh": 3.4}, "the largest principal strain of any cell against the perfect crystal, at equal volumes, % (unsure by up to 2 points)": 5.7, "rms move of the atoms from their sites, Å": 0.17, "shortest and typical distance from an atom of the first element to the nearest of the second, Å": {"C–C": [2.65, 3.49], "C–Al": [1.85, 1.93], "C–Rh": [1.93, 2.06], "Al–Al": [2.62, 2.89], "Al–Rh": [2.38, 2.55], "Rh–Rh": [2.77, 2.9]}}, "the first cell": {"vectors, Å": [[0.001, -12.771, 5.866], [2.943, -6.376, -11.714], [14.737, 3.193, 2.932]], "atoms, Å": [["C", 7.39, -6.38, -4.38], ["C", 4.84, -12.68, -7.42], ["C", 1.41, -3.21, -1.34], ["C", 4.48, -3.21, -1.33], ["C", 5.85, -11.07, -5.06], ["C", 16.18, -6.46, -1.53], ["C", 10.36, -3.2, -7.26], ["C", 11.77, -11.08, 4.44], ["C", 7.26, -9.52, 1.44], ["C", 13.23, -3.18, -1.46], ["C", 3.99, -7.83, 2.93], ["C", 16.26, -9.58, -4.43], ["C", 2.85, -4.91, 0.6], ["Al", 4.37, -10.8, -7.38], ["Al", 4.43, -17.53, -4.31], ["Al", 4.39, -14.55, -4.31], ["Al", 4.44, -14.43, -1.41], ["Al", 4.08, -11.3, -4.37], ["Al", 4.41, -11.3, -1.52], ["Al", 4.45, -11.23, 1.42], ["Al", 4.47, -11.14, 4.46], ["Al", 4.37, -7.8, -7.35], ["Al", 4.39, -7.92, -4.41], ["Al", 4.5, -8.12, -1.64], ["Al", 4.52, -8.09, 1.12], ["Al", 4.45, -8.0, 4.75], ["Al", 4.44, -4.72, -7.26], ["Al", 4.42, -4.74, -4.35], ["Al", 4.39, -5.13, -1.44], ["Al", 4.64, -4.65, 1.41], ["Al", 7.26, -11.14, -7.28], ["Al", 4.43, -14.33, 1.53], ["Al", 4.43, -1.26, -1.4], ["Al", 4.47, -1.48, 1.5], ["Al", 7.43, -17.54, -4.3], ["Al", 7.42, -14.43, -4.25], ["Al", 7.39, -14.35, -1.4], ["Al", 7.61, -11.27, -4.34], ["Al", 7.36, -11.29, -1.48], ["Al", 7.36, -11.44, 1.5], ["Al", 7.28, -11.15, 4.45], ["Al", 7.41, -7.97, -7.36], ["Al", 7.41, -8.31, -4.34], ["Al", 7.38, -8.03, -1.49], ["Al", 7.37, -7.62, 1.48], ["Al", 7.33, -7.9, 4.42], ["Al", 10.32, -14.29, -4.35], ["Al", 7.42, -4.77, -7.26], ["Al", 7.41, -4.46, -4.33], ["Al", 7.45, -4.75, -1.45], ["Al", 7.42, -4.77, 1.44], ["Al", 7.35, -4.8, 4.37], ["Al", 7.38, -14.34, 1.52], ["Al", 7.43, -1.53, -1.42], ["Al", 7.41, -1.62, 1.49], ["Al", 10.36, -8.06, -7.31], ["Al", 10.36, -4.81, -10.19], ["Al", 10.38, -14.04, -1.4], ["Al", 10.36, -11.17, -4.4], ["Al", 10.32, -11.15, -1.42], ["Al", 10.26, -11.14, 1.51], ["Al", 9.9, -11.11, 4.44], ["Al", 10.35, -8.11, -4.39], ["Al", 10.3, -8.04, -1.46], ["Al", 10.28, -7.97, 1.48], ["Al", 10.24, -7.96, 4.39], ["Al", 13.21, -14.32, -4.37], ["Al", 10.36, -5.12, -7.26], ["Al", 10.36, -4.83, -4.35], ["Al", 10.33, -4.83, -1.48], ["Al", 10.36, -4.82, 1.44], ["Al", 10.36, -4.82, 4.39], ["Al", 10.35, -1.5, -4.32], ["Al", 10.33, -1.53, -1.4], ["Al", 10.37, -1.6, 1.49], ["Al", 13.31, -8.0, -7.33], ["Al", 10.24, 1.64, 1.52], ["Al", 13.24, -14.28, -1.4], ["Al", 13.28, -11.24, -4.43], ["Al", 13.26, -11.19, -1.46], ["Al", 13.27, -11.13, 1.52], ["Al", 13.63, -11.07, 4.46], ["Al", 13.29, -8.03, -4.42], ["Al", 13.24, -8.12, -1.48], ["Al", 13.26, -8.05, 1.45], ["Al", 13.27, -7.99, 4.37], ["Al", 13.23, -8.01, 7.33], ["Al", 13.22, -4.79, -7.3], ["Al", 13.22, -4.83, -4.39], ["Al", 13.17, -5.11, -1.47], ["Al", 13.23, -4.9, 1.46], ["Al", 13.26, -4.93, 4.38], ["Al", 16.22, -11.53, -4.42], ["Al", 13.22, -1.47, -4.35], ["Al", 13.27, -1.24, -1.41], ["Al", 13.23, -1.57, 1.53], ["Al", 13.19, -1.55, 4.33], ["Al", 13.22, 1.75, 1.49], ["Al", 16.12, -4.63, -7.32], ["Al", 16.15, -14.34, -1.41], ["Al", 16.2, -11.3, -1.47], ["Al", 16.21, -11.2, 1.5], ["Al", 1.57, -14.29, 1.53], ["Al", 16.24, -7.66, -4.52], ["Al", 16.16, -8.39, -1.49], ["Al", 1.49, -11.28, -1.52], ["Al", 1.52, -11.19, 1.42], ["Al", 1.52, -11.15, 4.42], ["Al", 16.13, -4.63, -4.4], ["Al", 16.19, -4.51, -1.51], ["Al", 1.38, -8.1, -1.54], ["Al", 1.5, -8.15, 1.43], ["Al", 4.51, -14.65, -7.34], ["Al", 16.17, -1.53, -4.34], ["Al", 1.48, -4.72, -4.34], ["Al", 1.44, -5.14, -1.34], ["Al", 1.1, -4.63, 1.47], ["Al", 1.46, -1.24, -1.43], ["Al", 4.38, -7.76, -10.22], ["Rh", 0.09, -6.5, 2.91], ["Rh", 17.65, -15.83, -2.89], ["Rh", 2.95, -16.06, -5.83], ["Rh", 2.94, -16.01, -2.86], ["Rh", 2.99, -12.95, -5.89], ["Rh", 2.93, -12.97, -2.93], ["Rh", 2.97, -12.8, -0.01], ["Rh", 2.97, -12.68, 2.94], ["Rh", 2.89, -9.3, -8.82], ["Rh", 2.91, -9.41, -5.92], ["Rh", 2.91, -9.6, -3.0], ["Rh", 2.97, -9.72, -0.12], ["Rh", 3.02, -9.73, 2.9], ["Rh", 2.9, -6.25, -8.76], ["Rh", 2.93, -6.25, -5.86], ["Rh", 2.94, -6.38, -2.98], ["Rh", 2.93, -6.78, -0.18], ["Rh", 2.89, -6.07, 2.5], ["Rh", 2.96, -3.14, -5.79], ["Rh", 2.96, -3.16, -2.82], ["Rh", 2.92, -2.9, 0.07], ["Rh", 2.96, 0.13, 0.06], ["Rh", 5.91, -16.04, -5.77], ["Rh", 5.93, -15.99, -2.84], ["Rh", 5.83, -13.03, -5.6], ["Rh", 5.9, -12.92, -2.83], ["Rh", 5.89, -12.84, 0.05], ["Rh", 5.9, -12.74, 2.98], ["Rh", 5.88, -9.39, -8.84], ["Rh", 5.84, -9.28, -5.96], ["Rh", 5.84, -9.83, -3.09], ["Rh", 5.92, -9.7, -0.16], ["Rh", 5.84, -9.54, 2.99], ["Rh", 5.93, -9.57, 5.97], ["Rh", 5.91, -6.28, -8.73], ["Rh", 5.89, -6.32, -5.85], ["Rh", 5.91, -6.41, -2.96], ["Rh", 5.95, -6.41, -0.09], ["Rh", 5.77, -6.32, 2.92], ["Rh", 5.91, -3.15, -5.79], ["Rh", 5.93, -3.1, -2.85], ["Rh", 6.06, -3.15, -0.02], ["Rh", 5.92, -3.18, 2.93], ["Rh", 5.93, 0.07, 0.07], ["Rh", 8.87, -15.97, -2.85], ["Rh", 8.86, -12.75, -5.84], ["Rh", 8.88, -12.77, -2.88], ["Rh", 8.85, -12.75, 0.05], ["Rh", 8.83, -12.79, 2.98], ["Rh", 8.87, -9.62, -5.89], ["Rh", 8.86, -9.66, -2.89], ["Rh", 8.81, -9.59, 0.01], ["Rh", 8.74, -9.49, 2.96], ["Rh", 8.78, -9.48, 5.92], ["Rh", 8.87, -6.42, -8.74], ["Rh", 8.88, -6.49, -5.82], ["Rh", 8.87, -6.43, -2.91], ["Rh", 8.9, -6.37, -0.03], ["Rh", 8.84, -6.3, 2.94], ["Rh", 8.88, -3.11, -5.8], ["Rh", 8.91, -3.13, -2.9], ["Rh", 8.94, -3.19, 0.01], ["Rh", 8.87, -3.23, 2.93], ["Rh", 8.83, -0.01, 0.06], ["Rh", 11.79, -15.9, -2.89], ["Rh", 11.8, -12.73, -5.86], ["Rh", 11.81, -12.69, -2.91], ["Rh", 11.8, -12.64, 0.08], ["Rh", 11.77, -12.64, 2.99], ["Rh", 11.85, -9.64, -5.87], ["Rh", 11.8, -9.64, -2.92], ["Rh", 11.76, -9.6, 0.04], ["Rh", 11.74, -9.53, 2.96], ["Rh", 11.74, -9.51, 5.87], ["Rh", 11.8, -6.47, -8.77], ["Rh", 11.8, -6.51, -5.83], ["Rh", 11.76, -6.53, -2.94], ["Rh", 11.79, -6.52, 0.0], ["Rh", 11.77, -6.47, 2.92], ["Rh", 11.78, -6.49, 5.84], ["Rh", 11.8, -3.16, -5.78], ["Rh", 11.78, -3.16, -2.92], ["Rh", 11.81, -3.19, 0.03], ["Rh", 11.8, -3.26, 2.93], ["Rh", 11.77, 0.12, 0.04], ["Rh", 11.74, 0.09, 2.93], ["Rh", 14.67, -15.88, -2.9], ["Rh", 14.72, -12.82, -2.91], ["Rh", 14.72, -12.75, 0.05], ["Rh", 14.78, -12.68, 2.98], ["Rh", 14.79, -9.61, -5.91], ["Rh", 14.71, -9.68, -2.99], ["Rh", 14.71, -9.7, 0.0], ["Rh", 14.77, -9.54, 2.91], ["Rh", 14.77, -9.45, 5.88], ["Rh", 14.7, -6.29, -5.88], ["Rh", 14.69, -6.43, -2.96], ["Rh", 14.71, -6.49, -0.03], ["Rh", 14.74, -6.5, 2.88], ["Rh", 14.78, -6.49, 5.83], ["Rh", 14.66, -3.1, -5.81], ["Rh", 14.7, -3.1, -2.92], ["Rh", 14.69, -3.22, 0.02], ["Rh", 14.68, -3.38, 2.95], ["Rh", 14.75, 0.09, 0.07], ["Rh", 14.58, 0.17, 2.94]]}, "notes_on_the_results": {"doubts": ["In r²SCAN the cells differ so much that the value is over 15% unsure.", "A cell changed its shape by 6%, which a film's surroundings might not allow."]}, "run_times": ["relaxations with the learned potential PET-MAD, and not DFT, 5 runs (55 to 225 atoms): 28 to 1,386 s each on 4 vCPUs (AMD EPYC, Intel Xeon).", "PBEsol relaxation, in VASP, 5 runs (212 to 225 atoms): 560 to 7,376 s each on 32 vCPUs (AMD EPYC, Intel Xeon).", "r²SCAN single point with optical matrix elements, in VASP, 6 runs (212 to 225 atoms): 1,160 to 2,960 s each on 32 vCPUs (AMD EPYC, Intel Xeon).", "PBEsol single point with optical matrix elements, in VASP, 6 runs (212 to 225 atoms): 842 to 2,410 s each on 32 vCPUs (AMD EPYC, Intel Xeon).", "LDA single point with optical matrix elements, in VASP, 6 runs (212 to 225 atoms): 1,152 to 1,961 s each on 32 vCPUs (AMD EPYC, Intel Xeon)."]}